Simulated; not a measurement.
{"material": "amorphous Ge₅Te₅₂S₄₃", "nominal_atomic_percent": {"Ge": 5.0, "S": 43.0, "Te": 52.0}, "how_its_cells_were_made": "A learned potential (a NEP) cooled 6 melts of about 100 atoms (starting temperature 1200 K) at 0.7 K/ps, under 0.3 GPa, and another, PET-MAD, annealed them. VASP, in r²SCAN+rVV10 without spin, then relaxed each glass's atoms and volume at 0 K. The melts were cooled under a load, which was chosen to bring six trial glasses near their measured densities. So fast a quench leaves more disorder than a real glass has, and the composition may really crystallise or unmix.", "cells": 6, "density": {"method": "The volume that VASP's r²SCAN+rVV10 gave after the learned potential's quench.", "known_error": "It was about 4% under the measured density in 32 chalcogenide glasses and films.", "g_per_cm3": 4.44}, "thermal_conductivity": {"method": "Calculated by the harmonic theory of Allen and Feldman, in r²SCAN+rVV10 without spin, by our plane-wave PAW DFT code. That relaxed each cell's atoms again at its volume, to 0.003 eV/Å, and found its force constants by perturbation theory, at 300 eV and Γ. They were interpolated to 4×4×4 wavevectors, with the long-ranged forces of the Born charges. Those forces are left out in cells 1, 2, 3 and 5, and the levels there are smeared by 0.05 eV. A mode's diffusivity sums its couplings to the others by the heat flux, and we gave that sum's delta function a Gaussian's standard deviation of 0.37 to 0.38 meV, which is four spacings of the lower half of the modes. The modes have Bose–Einstein statistics, and the structure is frozen at every temperature. Anharmonicity, the long free paths of sound waves, any electrons' heat and a film's interfaces are left out.", "known_error": "It usually reads low, and it failed its check on changes. For about 35 chalcogenide glasses and films at room temperature, it gave a median of about 0.75 of the measured value, and 0.6 to 1.15 for eight in ten. Most bulk selenides read about 0.7, as did Ge₂Sb₂Te₅, the best-measured film, while one laboratory's films and two Te-rich glasses mostly read high. It followed the changes among bulk Ge–Ga–Se glasses, but among like tellurides it did worse than assuming none. Other temperatures are unchecked, and many such glasses soften or crystallise below 600 K.", "numerical_tests": "In tests on about ten chalcogenide cells, another k-point moved the value at 300 K by up to 4%, and the recommended 500 eV by about 1% at most. Leaving out the Born charges' forces lowered it by 2 to 6%. VASP's force constants, with our own sum, gave 7% more in one cell. Twice the atoms moved GeSe₂'s by −1 ± 3%.", "cautions": ["Some of these results are doubtful; see the notes after them."], "at_300_k_w_per_m_k": 0.136, "its_standard_error_over_the_cells": 0.004, "by_cell_at_300_k_w_per_m_k": {"1": 0.126, "2": 0.149, "3": 0.138, "4": 0.135, "5": 0.122, "6": 0.145}, "thermal_diffusivity_at_300_k_mm2_per_s": 0.11, "by_temperature_w_per_m_k": {"100 K": 0.126, "150 K": 0.132, "200 K": 0.134, "250 K": 0.135, "300 K": 0.136, "400 K": 0.137, "500 K": 0.137, "600 K": 0.137}, "notes_on_the_results": {"cautions": ["In cells 2 and 4, some interpolated modes away from Γ are imaginary, and are left out.", "Cell 1: Its response to a field was very uneven, or off by over 10% by the program's estimate, so it was run again without the field."]}}, "minimum_thermal_conductivity": {"method": "Cahill and Pohl's formula, for comparison, with the speeds of sound from Voigt's averages of VASP's r²SCAN+rVV10 elastic constants. For those a learned potential proposed how the ions follow a strain.", "known_error": "It reads high. For about 35 chalcogenides, the value at 300 K was a median 1.3 times the measured one, and 1.1 to 2.1 for eight in ten. Such cells' Young's moduli average about 14% under the measured ones, so the speeds are probably a little low.", "longitudinal_and_transverse_speeds_km_per_s": [2.25, 1.21], "at_300_k_w_per_m_k": 0.26, "at_high_temperature_w_per_m_k": 0.26}, "thermodynamics": {"method": "Our harmonic sums over the same r²SCAN+rVV10 modes of our DFT code, at constant volume.", "known_error": "They weren't checked against measurements. They leave out anharmonicity, expansion, the glass transition and the configurational entropy.", "heat_capacity_j_per_g_k": {"100 K": 0.206, "150 K": 0.242, "200 K": 0.261, "250 K": 0.272, "300 K": 0.279, "400 K": 0.287, "500 K": 0.29, "600 K": 0.293}, "vibrational_entropy_at_300_k_j_per_k_and_mole_of_atoms": 42.1, "zero_point_energy_mev_per_atom": 28.0}, "vibrations": {"method": "Our sums over the same harmonic r²SCAN+rVV10 modes and Allen–Feldman diffusivities of our DFT code, with the cells pooled. A participation ratio is 1 where all atoms share a mode's energy equally.", "known_error": "They weren't checked against measurements. In four cells of various glasses, VASP's wavenumbers agreed within about 5 cm⁻¹ (root mean square). So small a cell describes the lowest band poorly, and overstates a localised mode's participation ratio.", "columns": ["per cent of the modes", "their mean diffusivity in mm²/s", "per cent of the conductivity at 300 K", "their mean participation ratio at Γ", "per cent of the infrared intensity at Γ, by the Born charges of cells 4 and 6"], "by_wavenumber_per_cm": {"0 to 50": [19.3, 0.28, 52.5, 0.38, 4.5], "50 to 100": [25.4, 0.133, 32.5, 0.35, 13.9], "100 to 150": [17.0, 0.057, 9.1, 0.23, 16.6], "150 to 200": [13.6, 0.032, 4.0, 0.15, 15.5], "200 to 250": [3.9, 0.02, 0.7, 0.05, 10.3], "250 to 300": [5.2, 0.012, 0.5, 0.04, 7.1], "300 to 350": [6.6, 0.008, 0.4, 0.04, 10.0], "350 to 400": [4.0, 0.006, 0.2, 0.06, 13.3], "400 to 450": [2.3, 0.003, 0.0, 0.04, 7.0], "450 to 500": [2.2, 0.0, 0.0, 0.02, 1.1], "500 to 550": [0.3, 0.0, 0.0, 0.02, 0.8], "550 to 600": [0.1, 0.0, 0.0, 0.02, 0.0]}}, "run_times": ["r²SCAN+rVV10 relaxation, perturbation theory with a field and Allen–Feldman sums in our DFT code, 3 runs (100 atoms): 753 to 941 s each on 16 vCPUs (AMD EPYC).", "r²SCAN+rVV10 relaxation, perturbation theory and Allen–Feldman sums in our DFT code, 4 runs (100 atoms): 655 to 866 s each on 16 vCPUs (AMD EPYC)."]}